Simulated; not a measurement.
{"formula": "SrZr4(PO4)6", "space_group": "R-3", "property": "point defect", "of": {"defect": "O vacancy", "site": ["O", "18f", 0.0025, 0.1822, 0.0881]}, "method": {"name": "r²SCAN supercell at one k-point, searched from several starting structures in PBEsol, corrected for its size, and set against HSE06's band edges", "program": "VASP 6.6.1, with our DFT code for the band edges and the permittivity, our DFT code for the search for higher spins, and pydefect 0.10.1 for the correction", "known_error": "Seven anion vacancies' levels were 0.6 eV from measured ones on average; formation energies were 0.5 eV off for Schottky and Frenkel pairs, nearly all in halides, and a like calculation of neutral oxygen vacancies was 0.8 eV off."}, "notes": ["The remaining notes are on the crystal's structure and ground state.", "The gap in r²SCAN is typically 20 to 30% too narrow, by our tests."], "caution": "Some of these results are doubtful; see the notes after them.", "values": {"host_band_gap_eV": 6.41, "stable_charges": [2, 0, -1, -2], "transition_levels": [{"charges": "+2/0", "above_valence_band_eV": 3.19, "below_conduction_band_eV": 3.23}, {"charges": "0/-1", "above_valence_band_eV": 5.65, "below_conduction_band_eV": 0.76}, {"charges": "-1/-2", "above_valence_band_eV": 6.31, "below_conduction_band_eV": 0.11}], "formation_energy_with_fermi_level_at_valence_band_top_eV": {"+2": -4.7, "+1": -0.97, "0": 1.67, "-1": 7.32, "-2": 13.62}, "formation_energy_with_fermi_level_in_mid_gap_eV": 1.67, "growth_for_these_energies": {"favours_the_defect": "most", "chemical_potentials_from_elements_at_0_K_eV": {"O": -3.56}, "in_equilibrium_with": ["elemental P", "solid ZrO₂ from the Materials Project", "solid Sr₃(PO₄)₂ from the Materials Project"]}, "opposite_growth": {"chemical_potentials_from_elements_at_0_K_eV": {"O": -1.1}, "in_equilibrium_with": ["O₂ gas at 1000 K and 1 bar"], "adds_to_formation_energy_eV": 2.46}, "unpaired_electrons": {"+2": 0, "0": 0, "-1": 1, "-2": 2}, "capture_of_a_carrier": {"charge_before": -1, "captures": "hole", "zero_phonon_line_eV": 5.65, "relaxation_energy_eV": 1.13, "mean_phonon_energy_meV": 91, "huang_rhys_factor": null, "classical_barrier_to_nonradiative_capture_eV": 4.5, "emission_peak_if_radiative_eV": 4.52, "emission_width_at_300_K_eV": 0.78}}, "structure": {"cell": {"a": 8.738, "c": 23.458}, "sites": [["Sr", "3a", 0, 0, 0], ["Zr", "6c", 0, 0, 0.1496], ["Zr", "6c", 0, 0, 0.3559], ["P", "18f", 0.0083, 0.2907, 0.7476], ["O", "18f", 0.0025, 0.1822, 0.0881], ["O", "18f", 0.0035, 0.8086, 0.1972], ["O", "18f", 0.0568, 0.2201, 0.4029], ["O", "18f", 0.0652, 0.2187, 0.6975]], "relaxed_in": "r²SCAN", "starting_structure": "a calculated one from the Materials Project"}, "ground_state": {"method": "r²SCAN", "program": "our DFT code", "energy_above_hull_meV_per_atom": 0, "magnetic_order": "none"}, "notes_on_the_results": {"notes": ["Charges from +2 to −2 were calculated, in a supercell of 105 atoms whose images lie 9.3 Å apart. There, at one mean-value k-point, away from Γ, VASP relaxed twelve defect structures with PBEsol, and then, with r²SCAN, the best at each charge that the defect held. A relaxation stops, often at its first step in the second functional, once it is predicted to gain under 4 meV more in the first or 8 meV in the second, and that gain is counted. One that runs out of steps may have up to 50 meV left. The size correction (after Kumagai and Oba) uses a static permittivity of 8.9 to 11.9 by axis. Of three sites it is on the one that is lowest at a charge of +2, by 1.00 and 1.27 eV in PBEsol. Its other charges were started only there, and on another site its levels may differ. Of the four sites that O has, only three were calculated.", "Aligned by the mean electrostatic potential, HSE06's valence-band top lies 0.81 eV below r²SCAN's, and its conduction-band bottom 0.39 eV above r²SCAN's, whose gap is 5.21 eV with the supercell's settings. Unless it is said below, a deep level stays put while those edges move, so its depth changes by that edge's shift.", "The level (+2/0) takes more than one electron at once (negative U), and there the charge +1 lies 0.55 eV higher.", "At a charge of +2, one P atom nearby moves 1.2 Å away from the site, and then has 4 O at 1.49 to 1.69 Å. At a charge of 0, its nearest P (at first 1.54 Å away) moves about 0.3 Å inwards. At a charge of −1, with one unpaired electron and 82% of the atoms' spin on one Zr, its nearest P (at first 1.54 Å away) moves about 0.3 Å inwards. At a charge of −2, with two unpaired electrons and 67% of the atoms' spin on one Zr, its nearest P (at first 1.54 Å away) moves about 0.35 Å inwards.", "Where a closed shell's last filled and first empty orbitals lay close in energy and were at least partly localised, our DFT code relaxed it in r²SCAN both without spin and as a triplet. For the charge of −2, where they lay 0.15 eV apart, the triplet was then relaxed in VASP too, and there it lies 0.26 eV lower than the closed shell, and so takes its place. No state with opposed spins and no net moment was sought.", "At a charge of −1 the defect can capture a hole from the valence-band top, which frees 5.65 eV. The atoms then move, by 3.5 amu^½ Å in mass-weighted distance, and give 1.13 eV to phonons, so the emission peaks at 4.52 eV. Of that relaxation, 0.40 eV is the correction for the cell's size, mostly for the ions' polarisation beyond it. The motion and its forces are only those within the cell. By the forces that set off that motion, the phonons' mean energy is 91 meV, and so the Huang–Rhys factor is 12. That makes the band 0.76 eV wide at half its height in the cold, and 0.78 eV at 300 K. The two states' parabolas cross 4.5 eV up, which is the classical barrier to capture without light. Any error in HSE06's gap passes into these energies. Stiff modes rule the phonons' mean energy, and far softer ones the atoms' motion, so that Huang–Rhys factor can't be trusted. The hole is taken from its band's edge, though by this method it first traps itself in this crystal, by 1.06 eV, which would lower the zero-phonon line by as much. In our tests in GaN, this method's emission peaks were 0.15 to 0.9 eV too low.", "That near the conduction-band bottom, and at so high a charge, (−1/−2) may not lie in the gap at all, given the error of the correction for the cell's size.", "O₂ is taken as no richer than at 1000 K and 1 bar, and all else is at 0 K. With the Fermi level less than 2.35 eV above the valence-band top its energy is below zero, so it would form until it had pushed the Fermi level back.", "The level (−1/−2) lies inside r²SCAN's own conduction band, and would leave the gap if it moved with that edge to HSE06's. By this method, the last electron at a charge of −1 and −2 is bound hardly more deeply, if at all, than one that traps itself in the perfect crystal, which gains 0.99 eV with its self-interaction avoided. So it may belong or pass to the host, and those charges may not be stable. Each charge's spin was chosen at a k-point that splits degenerate levels, and in PBEsol unless another came close there or a triplet was run as above, so a higher one may be the true one. Only the nearest neighbours are listed, so longer bonds may be left out. HSE06 often makes so wide a gap too narrow, by a few tenths of an eV or, in the widest, by over 2 eV, so levels may lie further from one edge or both than is given, and one just inside the true gap may be missed. The edges' error also passes into the formation energies of charged states, and of those with a shallow or localised carrier."]}, "run_times": {"this_property": ["Our DFT code, r²SCAN single point (35 atoms, 25 k-points): 13 s on 4 vCPUs (AMD EPYC).", "Our DFT code, HSE06 single point with band energies (35 atoms, 16 k-points, bands at 1 k-point): 96 s on 16 vCPUs (AMD EPYC).", "Our DFT code, r²SCAN single point with band energies (35 atoms, 50 k-points, bands at 4 k-points): 13 s on 16 vCPUs (AMD EPYC).", "Our DFT code, r²SCAN DFPT Γ-point phonons, permittivity and Born charges with their ground state (35 atoms, 25 k-points, further k-points of its own for the field's response): 83 s on 16 vCPUs (AMD EPYC).", "pydefect, finite-size charge corrections, 17 runs: 2 to 9 s each on 4 vCPUs, summing to 56 s.", "Our DFT code, r²SCAN relaxation of a supercell's atoms, to compare its spins, 2 runs (104 atoms, 1 k-point): 4.6 min (3 steps) and 5.2 min (spin-polarised, 5 steps) on 4 vCPUs.", "Its runs, timed or not, include those on the perfect crystal, and any on an element, but not those behind its hull of competing phases."]}}